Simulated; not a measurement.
{"formula": "Na2GeIr2S6", "space_group": "C2/m", "property": "band gap", "method": {"name": "HSE06, without phonons or spin–orbit coupling, but for the values that name the coupling", "program": "dft", "known_error": "In our tests on nine compounds of Pd, Pt or Ir without moments, none an oxide, fluoride or chloride, HSE06 missed the measured gap by 0.3 eV on average, either way."}, "notes": ["If this gap lies between the filled and the empty d levels of Ir, excitations within that shell can absorb light far below it.", "HSE06's band edges were sought on its k-mesh, at points where the ground state's bands lie at or near their edges, and where its own levels pointed to a narrower gap. So a place that symmetry doesn't fix is usually taken from those bands, and is only rough.", "The change that spin–orbit coupling makes to the gap is from HSE06 made self-consistent with it.", "Coordinates of k are in the reciprocal axes of the conventional cell."], "values": {"band_gap_eV": 2.58, "gap_type": "indirect, but nearly direct", "valence_top_at": "near k = (0.56, 0, −0.64)", "conduction_bottom_at": "near k = (0.61, 0, −0.6)", "least_direct_gap_eV": 2.6, "least_direct_gap_at": "near k = (0.61, 0, −0.6)", "band_gap_with_spin_orbit_eV": 2.54, "least_direct_gap_with_spin_orbit_eV": 2.55}, "structure": {"cell": {"a": 6.151, "b": 10.737, "c": 6.833, "beta": 107.48}, "sites": [["Na", "4g", 0, 0.1651, 0], ["Ge", "2c", 0, 0, 0.5], ["Ir", "4h", 0, 0.3328, 0.5], ["S", "4i", 0.2766, 0, 0.3109], ["S", "8j", 0.2337, 0.1717, 0.6903]], "relaxed_in": "r²SCAN", "starting_structure": "a calculated one from the Alexandria database"}, "ground_state": {"method": "r²SCAN", "program": "dft", "energy_above_hull_meV_per_atom": 0, "band_gap_eV": 1.98, "band_gap_with_spin_orbit_eV": 1.89, "magnetic_order": "none"}, "notes_on_the_results": {"notes": ["At their nearest, the two edges' k-points lie 0.08 Å⁻¹ apart."]}, "run_times": {"this_property": ["HSE06 single point with band energies, 2 runs (11 atoms): 8 s (45 k-points, bands at 7 k-points) and 8 s (3×3×3 k-mesh, bands at 3 k-points) on 16 vCPUs (AMD EPYC).", "HSE06+SOC single point with band energies (11 atoms, 3×3×3 k-mesh, bands at 3 k-points): 1.8 min on 16 vCPUs (Intel Xeon).", "Together these used 33 vCPU-minutes."]}}